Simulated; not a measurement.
{"formula": "CsAu3Se2", "space_group": "P-3m1", "property": "effective masses", "method": {"name": "r²SCAN+rVV10 without spin–orbit coupling or phonons, as the bare bands' conductivity masses, averaged over each edge's carriers at 300 K", "program": "The DFT code and BoltzTraP2 26.3.1", "known_error": "In our tests against HSE06 with spin–orbit coupling, r²SCAN's mean masses were 8% off for the electrons of 12 semiconductors and 13% off for the holes of nine, which were mostly too light."}, "notes": ["A carrier's mass is the harmonic mean over directions.", "The distance to the next band is the least at one k-point, among the states within 0.1 eV of the edge.", "Spin–orbit coupling on its heavy atoms can change the masses markedly.", "Spin–orbit coupling splits a degenerate valence top, and can make the holes' density-of-states mass lighter.", "The remaining notes are on the crystal's structure and ground state.", "The gap in r²SCAN+rVV10 is typically 20 to 30% too narrow, by our tests.", "With spin–orbit coupling a gap in r²SCAN+rVV10 is usually too narrow, so it needn't be nearer the real one than the gap without."], "values": {"electron_mass_mₑ": 0.35, "electron_masses_by_direction_mₑ": {"in the ab plane": 0.35, "along c": 0.33}, "electron_density_of_states_mass_mₑ": 0.73, "effective_density_of_conduction_states_at_300_K_per_cm3": 1.6e+19, "conduction_bottom_at": "M", "distance_to_the_next_conduction_band_eV": 0.72, "hole_mass_mₑ": 0.59, "hole_masses_by_direction_mₑ": {"in the ab plane": 0.47, "along c": 1.1}, "hole_density_of_states_mass_mₑ": 1.1, "effective_density_of_valence_states_at_300_K_per_cm3": 2.8e+19, "valence_top_at": "A", "distance_to_the_next_valence_band_eV": 0.0}, "structure": {"cell": {"a": 6.282, "c": 5.144}, "sites": [["Cs", "1a", 0, 0, 0], ["Au", "3f", 0.5, 0, 0.5], ["Se", "2d", "1/3", "2/3", 0.1796]], "relaxed_in": "r²SCAN+rVV10", "starting_structure": "a measured one from the Crystallography Open Database"}, "ground_state": {"method": "r²SCAN+rVV10", "program": "dft", "energy_above_hull_meV_per_atom": 0, "magnetic_order": "none"}, "notes_on_the_results": {"notes": ["Two bands meet at the valence top."]}, "run_times": {"this_property": ["r²SCAN+rVV10 single point with band energies, 2 runs (6 atoms, 80 k-points): 16 s (bands at 51 k-points) and 20 s (bands at 128 k-points) on 4 vCPUs (AMD EPYC).", "r²SCAN+rVV10 single point with band energies, 4 runs (6 atoms, 80 k-points): from 8 s (bands at 320 k-points) to 12 s (bands at 211 k-points) on 16 vCPUs (AMD EPYC), summing to 40 s.", "BoltzTraP2, band interpolation and Boltzmann transport (6 atoms, 4 bands, 604 irreducible k-points): 31 s on 4 vCPUs (AMD EPYC).", "Together these used 15 vCPU-minutes."]}}